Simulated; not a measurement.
{"formula": "Ni4Pt3Zn", "space_group": "C2", "property": "relaxed structure and formation energy", "method": {"name": "r²SCAN", "program": "dft", "known_error": "On magnetic metals in our tests, it missed measured formation enthalpies by 0.08 eV per atom and volumes by 2% on average. Its competing phases and elements may have used any of our builds. Put on one zero, their energies agreed within 0.13 meV per atom in nine of ten, but about one magnetic run in fifty ended in another state."}, "notes": ["A learned potential took the relaxation's first steps, and DFT finished it. No distortion of lower symmetry was looked for, except any that an order of spins or orbitals brings, so the crystal may be unstable against one.", "The values with spin–orbit coupling rest on a further run, with no atom moved and the spins started along c. All the others leave it out.", "The hull is built from a list of measured and predicted phases of these elements, in the same method. Most of those were relaxed by a learned potential and then loosely by DFT, which in a few left the potential's cell as it was.", "In our tests the cohesive energies of 22 transition metals missed by 0.4 eV per atom on average, and a compound carries its elements' errors in proportion.", "The states at the Fermi level are averaged over about 0.1 eV.", "A label such as Ni1 counts that element's sites, in the structure's order.", "The formation energy is relative to ferromagnetic fcc Ni, fcc Pt and hcp Zn.", "Our list of phases has no other structure of this formula, so none was compared.", "r²SCAN can give a metal moments that are too large, or that the real one lacks, and can choose the wrong order."], "values": {"formation_energy_eV_per_atom": -0.146, "energy_above_hull_meV_per_atom": 90, "cohesive_energy_eV_per_atom": 4.79, "band_gap_eV": 0.0, "states_at_fermi_level_per_eV_per_atom": 0.99, "unenhanced_sommerfeld_coefficient_mJ_per_K2_per_mol_of_atoms": 2.33, "density_g_per_cm3": 14.31, "volume_Å3_per_atom": 12.85, "magnetic_order": "ferromagnetic", "kind_of_order_is_decided_in_this_method": true, "net_moment_μB_per_formula_unit": 3.61, "formation_energy_with_spin_orbit_eV_per_atom": -0.139, "band_gap_with_spin_orbit_eV": 0.0, "states_at_fermi_level_with_spin_orbit_per_eV_per_atom": 1.0, "dimensions_of_bonding": 3, "is_polar": true, "nearest_neighbours_Å": {"Ni–Ni": 2.5, "Ni–Pt": 2.55, "Ni–Zn": 2.6}, "neighbours": {"Ni1": "5 Ni at 2.50 to 2.75 Å, 5 Pt at 2.55 to 2.71 Å and 2 Zn at 2.60 and 2.72 Å [anticuboctahedron]", "Ni2": "5 Ni at 2.52 to 2.70 Å, 6 Pt at 2.56 to 2.69 Å and 1 Zn at 2.66 Å [anticuboctahedron]", "Pt1": "8 Ni (2 at 2.57, 2 at 2.61 and 4 at 2.62 Å), 2 Zn at 2.62 Å and 2 Pt at 2.72 Å [anticuboctahedron]", "Pt2": "7 Ni at 2.55 to 2.71 Å, 2 Zn at 2.62 and 2.69 Å and 3 Pt (2 at 2.68 and 1 at 2.72 Å) [anticuboctahedron]", "Zn": "6 Ni (2 at 2.60, 2 at 2.66 and 2 at 2.72 Å) and 6 Pt (4 at 2.62 and 2 at 2.69 Å) [anticuboctahedron]"}, "lowest_mixture_of_other_formulas": [{"formula": "Ni3Pt", "space_group": "Pm-3m", "share_of_atoms": 0.5, "formation_energy_eV_per_atom": -0.09, "structure_is_from": "the Materials Project"}, {"formula": "NiPt", "space_group": "P4/mmm", "share_of_atoms": 0.25, "formation_energy_eV_per_atom": -0.132, "structure_is_from": "the Materials Project"}, {"formula": "PtZn", "space_group": "P4/mmm", "share_of_atoms": 0.25, "formation_energy_eV_per_atom": -0.632, "structure_is_from": "the Materials Project"}], "energy_above_that_mixture_meV_per_atom": 90}, "structure": {"cell": {"a": 8.94, "b": 4.554, "c": 5.244, "beta": 105.71}, "sites": [["Ni", "4c", 0.0043, 0, 0.24], ["Ni", "4c", 0.2468, 0.8385, 0.1201], ["Pt", "2a", 0, 0.5065, 0], ["Pt", "4c", 0.2381, 0.8406, 0.6285], ["Zn", "2b", 0, 0.4837, 0.5]], "relaxed_in": "r²SCAN", "before_relaxation": {"source": "a calculated one from the Alexandria database", "space_group": "C2", "cell": {"a": 9.029, "b": 4.601, "c": 5.282, "beta": 105.64}, "sites": [["Ni", "4c", 0.0032, 0, 0.2419], ["Ni", "4c", 0.2479, 0.8257, 0.1213], ["Pt", "2a", 0, 0.5023, 0], ["Pt", "4c", 0.2403, 0.8273, 0.6291], ["Zn", "2b", 0, 0.4813, 0.5]]}}, "run_times": {"relaxation_and_ground_state": ["The learned potential PET-OMat, first guess at the structure, which DFT may not use (8 atoms): 5 s on 4 vCPUs (AMD EPYC).", "r²SCAN single point, 5 runs (8 atoms): from 13 s (96 k-points, spin-polarised) to 82 s (360 k-points, spin-polarised, light settings) on 4 vCPUs, summing to 2.9 min.", "r²SCAN single point, 17 runs (spin-polarised): from 20 s (16 atoms, 162 k-points, light settings) to 2.5 min (16 atoms, 450 k-points) on 16 vCPUs (Intel Xeon), summing to 15 min.", "r²SCAN relaxation, 4 runs (spin-polarised, 6 steps): from 40 s (8 atoms, 384 k-points) to 1.8 min (16 atoms, 196 k-points) on 16 vCPUs (Intel Xeon), summing to 5.5 min.", "r²SCAN single point, with its SCF unconverged (8 atoms, 300 k-points, spin-polarised, light settings): 9.9 min on 4 vCPUs (Intel Xeon).", "r²SCAN single point, 3 runs (spin-polarised, light settings): from 2.0 min to 7.1 min (both of those: 8 atoms, 300 k-points) on 16 vCPUs (Intel Xeon), summing to 13 min.", "r²SCAN single point with band energies (8 atoms, 968 k-points, bands at 596 k-points, spin-polarised): 3.0 min on 16 vCPUs (Intel Xeon).", "r²SCAN single point with density of states (8 atoms, 245 k-points, 1,960-point k-mesh for the density of states, spin-polarised): 68 s on 16 vCPUs (Intel Xeon).", "r²SCAN+SOC single point with density of states (8 atoms, 245 k-points, 1,960-point k-mesh for the density of states): 4.0 min on 16 vCPUs (Intel Xeon).", "Together these used 12 vCPU-hours."]}}